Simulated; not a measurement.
{"formula": "Ba4Ti3O10", "space_group": "Fmm2", "property": "point defect", "of": {"defect": "Ba vacancy", "site": ["Ba", "8c", 0, 0.2016, 0.0016]}, "method": {"name": "HSE06 supercell at one k-point, with the atoms held where r²SCAN left them after a search in PBEsol, and corrected for its size", "program": "VASP 6.6.1, with our DFT code for the band gap and the permittivities, and pydefect 0.10.1 for the correction", "known_error": "This sort of defect wasn't checked systematically, but donors' levels deeper than 0.1 eV were 0.3 eV from measured ones on average, and anion vacancies' 0.5 eV."}, "notes": ["Only the nearest neighbours are listed, so longer bonds may be left out.", "In such a compound of Ti, HSE06's gap may be too wide as well as too narrow, and the levels' depths err with it.", "The remaining notes are on the crystal's structure and ground state.", "The gap in r²SCAN is typically 20 to 30% too narrow, by our tests."], "caution": "Some of these results are doubtful; see the notes after them.", "values": {"host_band_gap_eV": 3.84, "stable_charges": null, "transition_levels": [{"charges": "+2/0", "above_valence_band_eV": null, "below_conduction_band_eV": null}, {"charges": "0/-2", "above_valence_band_eV": 0.82, "below_conduction_band_eV": 3.02}]}, "structure": {"cell": {"a": 5.701, "b": 29.168, "c": 5.722}, "sites": [["Ba", "8c", 0, 0.0677, 0], ["Ba", "8c", 0, 0.2016, 0.0016], ["Ti", "4a", 0, 0, 0.4855], ["Ti", "8c", 0, 0.1374, 0.4879], ["O", "8c", 0, 0.068, 0.5158], ["O", "8c", 0, 0.2036, 0.5152], ["O", "8d", 0.244, 0, 0.2691], ["O", "16e", 0.2446, 0.1369, 0.2669]], "relaxed_in": "r²SCAN", "starting_structure": "a calculated one from the Materials Project"}, "ground_state": {"method": "r²SCAN", "program": "our DFT code", "energy_above_hull_meV_per_atom": 3, "magnetic_order": "none"}, "notes_on_the_results": {"notes": ["Charges from +2 to −2 were calculated, in a supercell of 85 atoms whose images lie 9.0 Å apart. There, at one mean-value k-point, away from Γ, VASP relaxed 41 defect structures with PBEsol, and then, with r²SCAN, the best at each charge that the defect held. A relaxation stops, often at its first step in the second functional, once it is predicted to gain under 4 meV more in the first or 8 meV in the second, and that gain is counted. One that runs out of steps may have up to 50 meV left. The size correction (after Kumagai and Oba) uses a static permittivity of 29 to 44 by axis. Of two sites it is on the one that is lowest at a charge of −2, by 1.20 eV in PBEsol. Its other charges were started only there, and on another site its levels may differ.", "VASP then ran HSE06 on four of the defect's structures and on the perfect cell, with the atoms held. Those are the states that were stable in r²SCAN or might become so, and the hybrid hasn't tested any other charge. The valence-band top is the perfect cell's highest level, moved by r²SCAN's step from its k-point to the true top, and the gap of 3.8 eV is HSE06's by our DFT code.", "As the Fermi level rises through the gap, the defect's charge seems to go from +2 to 0, then −2. (+2/0) isn't settled: at a charge of +1, its electron might trap itself in so polar a crystal, and no distortion that would trap it was calculated. Whatever that state's energy, the charges +2 and 0 cross 0.68 eV above the valence-band top and 3.16 eV below the conduction-band bottom. The charge of 0 may not be stable at all, since the state at a charge of +1 may lie lower. (0/−2) lies 0.82 eV above the valence-band top and 3.02 eV below the conduction-band bottom. It takes more than one electron at once (negative U), and there the charge −1 lies 0.25 eV higher.", "Counting from the valence-band top, the study from r²SCAN's energies, in the same gap, has (+2/0) unsettled at 0.64 eV; (0/−2) at 0.67 eV.", "At a charge of −2, its 9 nearest O (at first 2.73 to 2.94 Å away) move about 0.1 Å outwards. At a charge of 0, one O atom nearby moves 1.4 Å, and then has 1 O at 1.50 Å. At a charge of +2, one O atom nearby moves 1.7 Å towards the site, and then has 2 O at 1.48 to 1.51 Å.", "At a charge of +2, HSE06 leaves a force of 1.4 eV/Å, net of any in the perfect cell, on an atom, so that state might gain up to some tenths of an eV by relaxing.", "At a charge of +1 at least one starting structure didn't settle, or rearranged the whole cell, and is left out. At a charge of 0 or above, the vacancy's holes can bond the anions around it in many ways. So further starting structures brought those anions together, or moved one towards the empty site. The most promising new structures, if any, were also relaxed in r²SCAN, and count where it finds them clearly lower. A still lower one isn't ruled out."]}, "run_times": {"this_property": ["Our DFT code, r²SCAN single point (17 atoms, 40 k-points): 17 s on 4 vCPUs (AMD EPYC).", "Our DFT code, HSE06 single point with band energies (17 atoms, 49 k-points, bands at 4 k-points): 2.2 min on 16 vCPUs (AMD EPYC).", "Our DFT code, r²SCAN single point with band energies (17 atoms, 81 k-points, bands at 4 k-points): 24 s on 4 vCPUs (AMD EPYC).", "Our DFT code, r²SCAN DFPT Γ-point phonons, permittivity and Born charges with their ground state (17 atoms, 60 k-points, further k-points of its own for the field's response): 45 s on 16 vCPUs (AMD EPYC).", "pydefect, finite-size charge corrections, 38 runs: 2 to 12 s each on 4 vCPUs (AMD EPYC), summing to 2.5 min.", "Its runs, timed or not, include those on the perfect crystal, and the semilocal search for the defect's structures."]}}